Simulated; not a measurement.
{"film": "amorphous Ga–Zn oxide (Ga:Zn = 1:1)", "defect": "an added O₂ molecule", "series": "O₂ molecules in amorphous Ga–Zn oxide (Ga:Zn = 1:1), from site to site", "method": "Plane-wave PAW DFT in our DFT code, at the one k-point (¼, ¼, ¼) and at the film's own fixed lattice. r²SCAN found the structures, with the middle of a smooth cutoff at 330 eV in the searches and then at 540 eV. HSE06, DD-PBE0 and HISS are single points at those structures, at 510 eV. DD-PBE0 has 1/ε∞ = 0.306 of exact exchange, by the film's calculated ε∞, and HISS is a double range-separated hybrid. An even number of electrons was relaxed without spin, and then tested for a lower magnetic state in r²SCAN, but not in the hybrids. \"HSE06, relaxed\" is no single point, but has each structure converged again in HSE06. At each charge DFT relaxed starting structures about the site. Where a first round of those gave a form of the wanted sort, with an even number of electrons, a learned potential proposed more. The lowest form of that sort was taken, which needn't be the lowest in the cell. Where hops were searched, it then settled, step by step, into any lower minimum that it reaches with its charge kept, either over less than 0.2 eV or, if that minimum is no hop away, by a way no higher than its lowest hop. The film wasn't annealed about it. The two added O stay bonded: as a molecule at 0, a superoxide at −1 and a peroxide at −2. Unlike other even forms, the molecule was relaxed with spin, as a triplet, and has to keep at least 1.4 of its spin of 2 on its own atoms. Two separate added O may lie lower, and so may the charge −4, as two oxide ions. The first starts lay within about 3.5 Å of the chosen O, and were followed wherever they relaxed to. No dispersion correction was added, which would lower a molecule's energy in the film. Its turning and rattling are treated as harmonic vibrations, which is crude in a wide void. A formation energy has the Fermi level at the same method's conduction edge, counts O from ½O₂ at rest, and has Kumagai and Oba's correction for a charge's images. A level (q/q′) is the Fermi level at which those charges' lowest forms tie. Unless they say otherwise, levels are counted from the same method's conduction edge in the perfect cell, with its atoms at rest, so a positive one is in the band. The valence edge is that cell's highest filled level, and a level under it means that the holes would rather be in the band. Two charges' forms may lie at different places, and what is calculated from both then includes the energy of that move. The edges are from a 2×2×2 mesh through Γ. Electrons that spread over more than a quarter of the atoms are the band's, and give no value. Atoms' charges and spins, lengths and harmonic wavenumbers are r²SCAN's, the last with all but the defect's own atoms held. A free energy adds the ideal gases, those atoms' modes and an O₂'s spin states, less the chosen O's three modes for each O of the film that those atoms include or replace, and no other change in the film's vibrations or edges. To see whether the glass itself had relaxed, each of r²SCAN's forms was undone and relaxed, which can miss a gain. A form one hop away wasn't, and may include one. It's the end of a hop that was recorded, and others may end lower. In, Ga and Zn count as bonded to O, F or N within 2.65, 2.35 and 2.5 Å, and to Cl within 0.35 more. Two anions are bonded within 2.1 Å, or 2.3 with Cl. A metal's count of O leaves out an added O₂. Its bond to O is broken or made if it passes that length by 0.15 Å on both sides. Coordinates are in Å from the middle of the defect's anions, or from the O that has most of a lone hole, as are a form's distances to the chosen site and to other forms. The film's change leaves out any atom that is added or taken out, with its bonds.", "film's_making": "The film is modelled by 8 cubic, periodic and stoichiometric cells of 162 atoms, with no surface and no hydrogen of their own. A learned potential cooled each from a melt, at 10 K/ps from 1,900 to 700 K, at no pressure. r²SCAN relaxed the cells to zero pressure, though a cube keeps a shear stress of about 1 GPa, and aged them: it put a vacancy (neutral, and +2) or a proton at each O, or a hydride beside each metal atom, relaxed, undid that and relaxed again, and kept any form that was over 0.04 eV lower with no O–O or metal–metal bond. A wider search can still find lower ones. A sputtered or ALD film isn't made so, and its structure may differ.", "known_errors": "At 30 sites of ten such defects in three compositions, r²SCAN's search was repeated with up to twice the starts and other random shakes. Of their 55 forms, 51 kept their energy within 0.05 eV. The other four differed by 0.3 to 0.5 eV (20 to 35% of r²SCAN's mean gap), two each way, so a search can miss a lower form. In cells four times as large, relaxed again in r²SCAN at the lower cutoff and with no new search, 55 formation energies moved by 0.13 eV, and 39 levels by 0.12 (root mean squares; both about 9% of that gap). Those of charged added O, of two holes and of two trapped electrons moved by up to 0.5. At the same structures, 16 r²SCAN levels differed in VASP by 0.04 eV, and 47 formation energies by 0.08 (root mean squares; 3 and 6% of that gap). From each method's conduction edge, 27 two-electron levels of added O, and of N, F or Cl in an O's place, lay on average 0.60 eV higher in r²SCAN than in the RPA with G₀W₀'s edge, and 0.42 higher in HSE06 (20 and 14% of G₀W₀'s gap). DD-PBE0's and HISS's differed from the RPA's by 2 and 4% of it (root mean squares).", "lab_check": "No energy or level of this defect in an amorphous film was compared with a measurement, so those and their trends with composition are unchecked. We found no sound measured energy of a peroxide of In, Ga or Zn. In crystals, the enthalpies of making Li₂O₂, SrO₂ and BaO₂ from their metals' oxides and O₂ were compared with measured ones, at 298 K and with r²SCAN's harmonic modes. HSE06's were too high by 0.29 eV for each added O (a root mean square; 49% of their size), which misses our bar of 0.2 eV, DD-PBE0's by 49%, HISS's by 41% and r²SCAN's by 27%. HSE06's changes between metals were off by 17% of the measured changes, within our bar of 50%. HSE06's gap of amorphous InGaZnO₄ is 21% under measured ones, and DD-PBE0's and HISS's are 8 to 9% over.", "cell": {"atoms": "Ga36 Zn36 O90", "side_Å": 12.69, "film's_density_g/cm³": 5.17}, "site": "cell 7, site 116, an O that was chosen beside its cell's widest void", "cell's_gap_eV": {"r²SCAN": 1.85, "HSE06": 3.09, "DD-PBE0": 4.35, "HISS": 3.98, "HSE06, relaxed": 3.12}, "calculated_static_permittivity_in_the_correction": 10.8, "charges": [{"charge": "0", "starting_structures": "28, of which 6 shared their charge with a band, or had another spin on the molecule", "it_is": "a triplet O₂ molecule", "bonds": ["O–O at 1.209 Å"], "its_anions": [{"atom": "O", "its_metals_(and_how_many_O_each_has)": "none", "Bader_charge_e": 0.0, "spin": 0.98}, {"atom": "O", "its_metals_(and_how_many_O_each_has)": "Zn at 2.39 Å (4 O)", "Bader_charge_e": -0.08, "spin": 0.89}], "from_the_chosen_site_Å": 2.66, "film's_change": {"furthest_move": "O by 0.20 Å"}, "atoms_within_3.5_Å_xyz": "O -0.44 0.38 0.16; O 0.44 -0.38 -0.16; Zn 2.58 0.67 0.07; O 1.33 2.14 -0.94; O 0.32 -0.78 2.63; O -1.84 -2.02 0.48; O -0.81 1.06 -2.55; Zn 1.22 1.01 -2.59; Ga -0.92 -2.04 2.07; O -0.76 -1.95 -2.35; Ga -3.14 -0.75 0.12; Ga -1.74 -0.49 -2.80; O -3.03 0.78 1.16; O 2.94 0.17 -1.78; O 3.15 -0.76 1.20; Zn -0.04 3.44 -0.38", "its_own_atoms'_wavenumbers_cm⁻¹": [1559, 205, 200, 152, 132, 72], "formation_energy_eV": {"r²SCAN": 0.31, "HSE06": 0.71, "DD-PBE0": 0.68, "HISS": 0.61, "HSE06, relaxed": 0.7}, "to_add_for_a_free_energy_eV": {"against": "0.2 bar of O₂", "100 °C": 0.62, "250 °C": 0.85}}, {"charge": "−1", "starting_structures": "14", "it_is": "a superoxide ion", "bonds": ["O–O at 1.325 Å"], "its_anions": [{"atom": "O", "its_metals_(and_how_many_O_each_has)": "Zn at 2.21 Å (4 O)", "Bader_charge_e": -0.32, "spin": 0.51}, {"atom": "O", "its_metals_(and_how_many_O_each_has)": "Ga at 2.05 Å (4 O), Zn at 2.21 Å (4 O)", "Bader_charge_e": -0.47, "spin": 0.4}], "from_the_chosen_site_Å": 3.39, "film's_change": {"furthest_move": "O by 0.37 Å"}, "atoms_within_3.5_Å_xyz": "O -0.46 0.47 0.12; O 0.46 -0.47 -0.12; Ga -0.08 -2.33 0.54; Zn 0.76 2.29 0.33; Zn 1.98 0.12 -1.61; O -0.58 -1.36 2.10; O 1.76 1.23 1.65; Zn 0.55 0.22 2.77; O 1.38 1.98 -1.55; O 0.70 -0.99 -2.63; O -1.49 -2.58 -0.63; O -2.32 -0.19 -2.13; O -1.17 1.15 2.74; Ga -2.34 -0.24 2.27; O 1.28 -3.02 -0.80; Ga -0.91 -0.43 -3.27; O -3.35 -0.20 0.73; Ga 3.08 -0.02 1.54; Zn -3.05 -1.42 -0.80; O 3.42 -0.35 -0.29", "its_own_atoms'_wavenumbers_cm⁻¹": [1169, 481, 298, 281, 213, 176], "highest_filled_Kohn–Sham_level,_where_it's_over_the_valence_edge_and_lies_at_the_defect,_from_the_conduction_edge_eV": {"r²SCAN": -1.33, "HSE06": -2.62, "DD-PBE0": -3.9, "HSE06, relaxed": -2.53}, "formation_energy_eV": {"r²SCAN": -0.6, "HSE06": -0.47, "DD-PBE0": -1.05, "HISS": -1.03, "HSE06, relaxed": -0.5}, "of_which_the_images'_correction_in_r²SCAN_eV": 0.13, "to_add_for_a_free_energy_eV": {"against": "0.2 bar of O₂", "100 °C": 0.72}}, {"charge": "−2", "starting_structures": "40", "it_is": "a peroxide ion", "bonds": ["O–O at 1.497 Å"], "its_anions": [{"atom": "O", "its_metals_(and_how_many_O_each_has)": "Zn at 1.99 Å (4 O)", "Bader_charge_e": -0.65}, {"atom": "O", "its_metals_(and_how_many_O_each_has)": "Ga at 1.91 Å (4 O), Zn at 2.06 Å (4 O)", "Bader_charge_e": -0.78}], "from_the_chosen_site_Å": 3.58, "film's_change": {"furthest_move": "O by 0.57 Å", "move_over_0.5_Å": "1 O", "bonds_made": "1 Zn–O"}, "atoms_within_3.5_Å_xyz": "O -0.55 0.50 0.06; O 0.55 -0.50 -0.06; Ga -0.24 -2.18 0.39; Zn 0.43 2.24 0.17; Zn 1.68 0.15 -1.66; Zn 0.31 0.32 2.45; O -0.86 -1.30 1.99; O 1.68 1.40 1.57; O 1.17 2.04 -1.70; O 0.48 -0.94 -2.81; O -1.66 -2.50 -0.77; Ga 2.85 0.02 1.39; O -1.41 1.23 2.64; O 3.26 -0.30 -0.42; Ga -2.55 -0.18 2.14; O 1.12 -3.03 -1.00; O -2.63 -0.19 -2.30", "its_own_atoms'_wavenumbers_cm⁻¹": [850, 571, 423, 320, 205, 197], "highest_filled_Kohn–Sham_level,_where_it's_over_the_valence_edge_and_lies_at_the_defect,_from_the_conduction_edge_eV": {"r²SCAN": -0.42, "HSE06": -1.66, "DD-PBE0": -2.95, "HISS": -2.69, "HSE06, relaxed": -1.56}, "formation_energy_eV": {"r²SCAN": -0.85, "HSE06": -0.98, "DD-PBE0": -2.09, "HISS": -1.96, "HSE06, relaxed": -1.02}, "of_which_the_images'_correction_in_r²SCAN_eV": 0.55, "to_add_for_a_free_energy_eV": {"against": "0.2 bar of O₂", "100 °C": 0.75}}], "between_the_charges'_forms_in_r²SCAN_Å": {"0 and −1": 2.4, "0 and −2": 2.6, "−1 and −2": 0.3}, "levels_from_the_conduction_edge_eV": {"(0/−2)": {"r²SCAN": -0.58, "HSE06": -0.85, "DD-PBE0": -1.38, "HISS": -1.28, "HSE06, relaxed": -0.86}, "(0/−1)": {"r²SCAN": -0.91, "HSE06": -1.19, "DD-PBE0": -1.73, "HISS": -1.64, "HSE06, relaxed": -1.2}, "(−1/−2)": {"r²SCAN": -0.25, "HSE06": -0.51, "DD-PBE0": -1.04, "HISS": -0.93, "HSE06, relaxed": -0.53}}, "correlation_energy_U,_the_second_electron's_level_less_the_first's_eV": {"r²SCAN": 0.66, "HSE06": 0.68, "DD-PBE0": 0.69, "HISS": 0.72, "HSE06, relaxed": 0.67}, "stablest_of_these_charges_at_the_conduction_edge,_before_any_hop": {"r²SCAN": "−2", "HSE06": "−2", "DD-PBE0": "−2", "HISS": "−2", "HSE06, relaxed": "−2"}, "those_methods_agree_on_it": true, "note_on_the_runs": "A run of rough relaxations has up to four, with the time of all and the steps of the longest.", "run_times": ["rough r²SCAN relaxations of a search, in our DFT code, 7 runs (164 atoms): 569 to 2,808 s each on 8 vCPUs (AMD EPYC, Intel Xeon).", "rough r²SCAN relaxations of a search, in our DFT code, 27 runs (162 to 164 atoms): 76 to 2,510 s each on 4 vCPUs (AMD EPYC, Intel Xeon).", "relaxations with a learned potential, and not DFT, 2 runs (164 atoms): 3 to 8 s each on one shared H100.", "r²SCAN relaxation and single point, in our DFT code (164 atoms): 491 s on 16 vCPUs (AMD EPYC).", "single points in HSE06, DD-PBE0, HISS, with the search for lower states, in our DFT code, 3 runs (164 atoms): 37 to 121 s each on one H100.", "HSE06 relaxation and single point, in our DFT code, 3 runs (164 atoms): 20 to 53 s each on one H100.", "r²SCAN force constants by finite differences, in our DFT code, 4 runs (162 to 164 atoms): 176 to 968 s each on 8 vCPUs (AMD EPYC, Intel Xeon).", "r²SCAN relaxation and single point, in our DFT code, 2 runs (164 atoms): 366 to 392 s each on 8 vCPUs (AMD EPYC, Intel Xeon).", "the molecule O₂ in each method, in our DFT code (2 atoms): 79 s on one H200.", "rough r²SCAN relaxations of a search, in our DFT code (162 atoms): 8 s on one H200.", "r²SCAN relaxation and single point, in our DFT code (162 atoms): 11 s on one H200.", "single points in HSE06, DD-PBE0, HISS, with the search for lower states, in our DFT code (162 atoms): 34 s on one H200.", "HSE06 relaxation and single point, in our DFT code (162 atoms): 17 s on one H200.", "single points in r²SCAN, HSE06, DD-PBE0, HISS, with the search for lower states, in our DFT code (162 atoms): 113 s on one H200.", "single points in HSE06, with the search for lower states, in our DFT code (162 atoms): 30 s on one H200."]}